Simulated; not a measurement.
{"film": "amorphous SnO₂", "defect": "a proton", "series": "Protons in whole cells of amorphous oxides, from film to film", "method": "Plane-wave PAW DFT in our DFT code, at the one k-point (¼, ¼, ¼) and at the film's own fixed lattice. r²SCAN found the structures, with the middle of a smooth cutoff at 330 eV in the searches and then at 540 eV. HSE06, DD-PBE0 and HISS are single points at those structures, at 510 eV. DD-PBE0 has 1/ε∞ = 0.259 of exact exchange, by the film's calculated ε∞, and HISS is a double range-separated hybrid. An even number of electrons was relaxed without spin, and then tested for a lower magnetic state in r²SCAN, but not in the hybrids. \"HSE06, relaxed\" has each structure converged again in HSE06. The search alone was at the k-point (½, ½, ½). A site is named by the metals about its O in the perfect film. The proton was relaxed from three starts on every O, and from more on the lower ones, with no anneal of the film. The hydride was relaxed in holes throughout the cell, and again about the lowest. A minimum or a hop wasn't kept if its atoms that move over 0.5 Å are 20 or more, and form a chain across the cell, and so join their own images. A glass can relax for good when it's disturbed. So at low or limiting minima the defect was undone and the film relaxed, and any gain of over 0.05 eV was added back there, and at each minimum that is nearer to that film than to the first. That test can miss a gain, so a low site may still owe some of its depth to one. It can also find a gain that a form hadn't taken, which puts that form too high. At −1, H was also searched throughout the cell as a hydroxyl beside two electrons that metals trap, mostly by drawing two metals together as the O between them made way, or by making room for a lone pair on any Sn, Sb or Ge. That search was at (¼, ¼, ¼), and passed over any form whose undoing left the glass itself lower. Each such form has its own correction for images. It had no hops, so how fast it arises is unknown. The table's energies are r²SCAN single points at 540 eV on the search's structures. An O's lowest minimum may also be one that the search for hops came upon, and the low sites were searched hardest. The cell's lowest were relaxed again at 540 eV. A formation energy has the Fermi level at the same method's conduction edge, with the atoms at rest, counts O from ½O₂ and H from ½H₂, and has Kumagai and Oba's correction for a charge's images, as the mean over the cell's converged structures at that charge. The level is the Fermi level at which the lowest forms that were found at the two charges tie, wherever they lie in the cell. It's counted from that edge, so one in the gap is negative. Lengths, charges and harmonic wavenumbers are r²SCAN's. A metal counts as bonded to O and to H within 2.6 and 2.35 Å for Sn. A bond to O is broken or made if it passes that by 0.15 Å on both sides.", "film's_making": "The film is modelled by 6 cubic and periodic cells of 156 atoms, with no surface and no hydrogen of their own. They're fully oxidised (Sn at +4), so no cation dopes them, and they have no carriers. A learned potential cooled each from a melt, at 30 K/ps from 1,900 to 700 K, at no pressure. r²SCAN relaxed the cells to zero pressure, though a cube keeps a shear stress, mostly of 1 to 2 GPa, and aged them: it put a vacancy (neutral, and +2) or a proton at each O, or a hydride beside each metal atom, relaxed, undid that and relaxed again, and kept forms that were over 0.04 eV lower with no O–O or metal–metal bond. A wider search can still find lower ones. A sputtered or ALD film isn't made so, and its structure may differ.", "known_errors": "The following tests are of the same methods in amorphous In–Ga–Zn oxides, and not in this film. In six cells of different compositions, r²SCAN's search for the proton went on with more starts at every O and about 70% more hops, which lowered the lowest site in one, by 0.06 eV. An anneal by a learned potential, of 32 ps at up to 900 K, then led to a deeper site in two, by 0.12 and 0.18 eV (9 and 15% of the long-range barrier), or in all six, by up to 0.5, if changes that span the cell count. None of those cells was of lowered density. Some of a site's depth in a hybrid may be a gain of the film's that r²SCAN lacks. The remaining tests were of defects at single sites in such films. Forms in five compositions were relaxed again in cells eight times as large, in r²SCAN at the lower cutoff and with no new search. Some bare vacancies then gave their electrons to the band, and fell by 0.4 to 1.5 eV (30% of r²SCAN's gap or more), so the small cell can hold forms that a film wouldn't. They were all three neutral ones whose filled level lay within 0.3 eV of the conduction edge, three of 13 from there to 0.7, and seven of nine at +1 within 0.6, but none of 13 deeper forms. With electrons kept at the defect, 39 levels moved by 0.05 eV (root mean square; 4% of that gap), and 81 formation energies by 0.06, but 20 others, in which more than five atoms move over 0.5 Å, by 0.18 (15%). At the same structures, 16 r²SCAN levels differed in VASP by 0.04 eV, and 40 formation energies by 0.07 (root mean squares; 3 and 5% of the gap). From each method's conduction edge, 29 levels lay on average 0.57 eV higher in r²SCAN than in the RPA with G₀W₀'s edge, and 0.40 higher in HSE06 (19 and 14% of G₀W₀'s gap). DD-PBE0's and HISS's differed from the RPA's by 2 and 5% of it (root mean squares), though their gaps are 17% wider. Those tests were made before the hydroxyl was searched at −1. With about twice the starts its energy stayed within 0.05 eV at 17 of 24 sites, fell at six, by up to 0.3 eV (about 25% of r²SCAN's gap), and rose at one, by 0.4. A site then also starts from the whole cell's other minima, which lowered about one in eight, by a median of 0.3 eV and up to 1.2. Others may be missed by as much. In cells eight times as large, 20 forms with two electrons trapped beside one H were relaxed again too. Five of the nine whose filled level lay over r²SCAN's conduction edge or within 0.3 eV of it gave them to the band, but none of 11 deeper ones. With their electrons kept, their levels moved by 0.05 eV (root mean square; 3% of r²SCAN's gap). With the hydroxyl, 13 r²SCAN levels differed in VASP by 0.02 eV (2% of the gap), and 11 lay on average 0.57 eV over the RPA's, HSE06's 0.36 over, DD-PBE0's 0.04 under and HISS's 0.06 over (19, 12, 1 and 2% of G₀W₀'s gap). The correction for images puts its whole charge at the H, which by a model of two point charges lowers its level by about 0.02 eV.", "lab_check": "Nothing that this method gives for defects in this film has been checked against measurements. Against six measured amorphous oxides with Sn or Mg, HSE06's gaps were on average 31% too narrow, and HISS's and DD-PBE0's 12 and 15% off (root mean squares). What follows is of the same method in oxides of In, Ga and Zn alone. We found no measured thermodynamic level or formation energy of this defect in an amorphous film, so those and their trends with composition are unchecked. r²SCAN and HSE06 make H a shallow donor in crystalline ZnO, In₂O₃ and β-Ga₂O₃, as H or muonium is observed to be, while DD-PBE0 and HISS put its (+1/−1) level 0.3 eV under β-Ga₂O₃'s conduction edge. In dense amorphous InGaZnO₄ each method makes the lowest H⁺ stabler than the lowest H⁻ up to the conduction edge, in all eight cells, and in HSE06 no neutral atom was stable at any of 58 sites, as measured carriers and muons imply. A hydroxyl beside two trapped electrons, which was searched after that check, is stabler than the cell's lowest H⁺ at the edge in one of them in DD-PBE0 and HISS, and in none in r²SCAN or HSE06. With no bar set, H⁻'s filled level there (at the 50 or so sites where it stood out from the valence band) was on average 27% shallower in HSE06 than a measured state that grows with H but may be OH's, and 3 to 6% deeper in HISS and DD-PBE0. Five of hydrogen's harmonic wavenumbers in crystalline ZnO and In₂O₃ were 5.3% from measured ones in r²SCAN (root mean square, with the stretches' anharmonicity taken out), which just misses our bar of 5%. HSE06's gap of amorphous InGaZnO₄ is 21% under measured ones, and DD-PBE0's and HISS's are 8 to 9% over.", "cell": {"name": "cell 3", "atoms": "Sn52 O104", "side_Å": 12.71, "film's_density_g/cm³": 6.41, "defects_per_cm³": "5e+20"}, "table_in_r²SCAN": {"columns": "the O and its metals; and at its lowest minimum, H's distances to that O and to the next in Å, the furthest move of an atom of the film in Å, and the energy. Energies are in eV, over the table's lowest.", "rows": ["52 Sn2 1.066 1.39 0.3 0.55", "53 Sn3 0.977 2.27 0.5 1.29", "54 Sn3 1.000 1.77 0.5 1.44", "55 Sn3 0.981 1.85 0.5 0.87", "56 Sn4 0.995 1.67 0.3 1.58", "57 Sn2 0.971 2.17 2.0 0.15", "58 Sn3 0.994 1.78 0.4 0.98", "59 Sn3 1.019 1.55 0.2 1.18", "60 Sn3 0.979 1.95 0.8 1.76", "61 Sn3 1.035 1.51 0.4 0.90", "62 Sn3 0.969 2.17 0.8 1.39", "63 Sn3 0.977 2.12 0.7 0.92", "64 Sn2 0.975 2.13 0.7 0.61", "65 Sn3 1.032 1.50 0.5 0.83", "66 Sn3 0.984 2.09 0.7 1.13", "67 Sn3 1.005 1.67 0.9 1.06", "69 Sn3 0.977 2.38 0.7 1.21", "70 Sn3 1.023 1.52 0.9 0.70", "71 Sn2 1.037 1.51 0.8 0.76", "72 Sn3 1.003 1.91 0.4 1.90", "73 Sn2 0.988 1.72 0.2 0.43", "74 Sn3 1.022 1.53 0.2 0.76", "75 Sn3 1.007 1.61 0.3 0.84", "76 Sn3 1.032 1.44 0.2 0.77", "77 Sn3 0.982 2.01 2.0 1.23", "78 Sn3 0.987 1.97 0.3 0.96", "79 Sn3 1.019 1.50 0.7 0.63", "80 Sn3 1.040 1.54 0.7 0.44", "81 Sn3 0.976 2.09 1.4 0.90", "82 Sn3 0.976 2.23 0.4 1.08", "83 Sn3 0.977 2.20 0.3 1.42", "84 Sn3 1.038 1.49 0.8 0.61", "85 Sn3 0.988 1.82 0.3 0.70", "87 Sn3 0.994 1.83 0.9 0.52", "88 Sn3 0.988 1.88 0.3 1.05", "89 Sn2 1.006 1.64 0.7 0.52", "91 Sn3 1.016 1.59 0.7 1.86", "92 Sn3 1.013 1.58 0.7 1.16", "93 Sn3 0.974 2.35 0.4 1.02", "94 Sn3 0.975 2.39 0.3 0.83", "95 Sn3 1.000 1.89 0.3 1.38", "96 Sn2 1.042 1.48 1.1 0.46", "97 Sn3 1.006 1.61 1.1 0.61", "98 Sn3 0.977 2.15 0.2 1.17", "99 Sn3 0.977 2.34 0.3 1.18", "100 Sn3 0.976 2.33 0.7 1.00", "102 Sn3 1.048 1.47 1.2 0.48", "103 Sn3 0.991 1.94 0.4 1.20", "104 Sn3 1.011 1.64 0.8 0.17", "105 Sn3 0.975 2.62 0.7 0.93", "106 Sn2 0.966 2.30 0.3 0.35", "107 Sn3 0.975 2.42 0.7 1.13", "108 Sn2 1.006 1.67 0.7 0.30", "109 Sn3 0.987 1.89 0.7 0.40", "110 Sn3 0.972 2.50 0.3 0.92", "111 Sn3 1.026 1.61 0.7 0.71", "112 Sn3 0.972 2.47 0.8 1.40", "113 Sn3 1.012 1.63 0.4 1.16", "114 Sn3 0.999 1.79 2.0 0.44", "115 Sn2 0.972 2.62 0.6 0.53", "116 Sn3 0.981 2.04 0.2 1.82", "117 Sn3 0.986 1.95 0.4 0.94", "118 Sn3 0.984 1.97 0.3 1.47", "119 Sn3 1.036 1.57 0.7 1.00", "120 Sn3 1.007 1.61 1.3 0.40", "121 Sn3 1.018 1.45 0.2 1.15", "122 Sn3 0.995 1.80 2.0 0.42", "123 Sn3 1.021 1.52 0.7 0.74", "124 Sn3 0.976 2.21 0.8 1.07", "125 Sn3 1.023 1.59 0.9 0.24", "126 Sn3 1.047 1.41 1.0 0.72", "127 Sn3 0.977 2.07 0.3 1.40", "128 Sn3 0.970 2.44 1.0 1.50", "129 Sn3 0.972 2.64 0.9 0.93", "130 Sn3 0.979 2.44 0.3 1.18", "131 Sn3 0.985 2.27 0.7 1.31", "132 Sn3 0.978 2.19 0.7 1.32", "133 Sn3 0.997 1.66 0.3 0.00", "134 Sn3 0.985 2.06 0.2 0.97", "135 Sn3 0.993 1.72 0.3 1.97", "136 Sn3 0.979 2.08 0.7 1.04", "137 Sn2 1.003 1.58 0.3 0.66", "138 Sn3 0.990 1.75 0.8 0.82", "139 Sn3 1.043 1.55 0.5 1.12", "140 Sn3 0.972 2.25 0.6 1.49", "141 Sn3 1.011 1.53 0.8 0.56", "142 Sn3 0.978 2.03 0.2 1.55", "143 Sn3 0.980 1.99 0.3 0.76", "144 Sn3 0.993 1.77 1.3 0.21", "145 Sn3 0.987 2.05 0.5 0.86", "146 Sn3 1.042 1.53 0.5 1.87", "147 Sn3 0.982 1.87 0.3 1.59", "148 Sn2 1.011 1.68 0.2 0.28", "149 Sn3 0.975 2.25 0.7 0.98", "150 Sn3 0.981 2.03 0.4 1.51", "151 Sn2 1.019 1.53 0.7 0.71", "152 Sn3 0.987 1.66 0.4 1.40", "154 Sn3 0.997 1.79 0.3 1.45", "155 Sn3 0.985 1.95 0.2 1.52"], "mean_eV": 0.97, "standard_deviation_eV": 0.44, "mean_by_metals_eV": {"Sn2": "0.48 at 13 sites", "Sn3": "1.03 at 85 sites"}}, "O_on_which_no_minimum_was_kept": {"Sn3": 5}, "cell's_gap_eV": {"r²SCAN": 1.1, "HSE06": 2.09, "DD-PBE0": 2.88, "HISS": 3.09, "HSE06, relaxed": 2.17}, "lowest_at_charge_+1": [{"site": "O 133 (Sn3)", "its_metals_in_the_perfect_film_(and_how_many_O_each_has)": "Sn at 2.05 Å (6 O), Sn at 2.07 Å (6 O), Sn at 2.14 Å (6 O)", "hydrogen_is": "a hydroxyl", "hydrogen": [{"nearest_O_Å": 0.997, "next_O_Å": 1.67, "between_those_O_Å": 2.61, "nearest_O's_metals": "Sn at 2.08 Å (6 O), Sn at 2.18 Å (6 O)", "Bader_charge_e": 0.64}], "H's_wavenumbers_cm⁻¹": [3104, 1168, 906], "film's_change": {"furthest_move": "O by 0.33 Å"}, "atoms_within_3.5_Å_xyz": "H 0.00 0.00 0.00; O 0.37 -0.32 -0.87; O -1.03 0.81 1.03; Sn -1.08 -0.52 -2.34; O 2.52 0.73 0.18; Sn 1.57 1.31 -1.68; O 0.42 -2.63 0.56; O -0.16 2.20 -1.67; O -2.46 -1.19 -0.94; Sn -2.83 0.01 0.75; Sn -0.76 2.58 1.92; Sn 1.32 -2.77 -1.26; O -2.12 -1.78 1.86; O 0.55 0.21 -3.31; O -0.24 -2.39 -2.40", "formation_energy_eV": {"r²SCAN": -1.91, "HSE06": -1.82, "DD-PBE0": -1.49, "HISS": -1.53, "HSE06, relaxed": -1.79}}, {"site": "O 133 (Sn3)", "its_metals_in_the_perfect_film_(and_how_many_O_each_has)": "Sn at 2.05 Å (6 O), Sn at 2.07 Å (6 O), Sn at 2.14 Å (6 O)", "hydrogen_is": "a hydroxyl", "hydrogen": [{"nearest_O_Å": 0.995, "next_O_Å": 1.67, "between_those_O_Å": 2.62, "nearest_O's_metals": "Sn at 2.07 Å (6 O), Sn at 2.18 Å (6 O)", "Bader_charge_e": 0.65}], "H's_wavenumbers_cm⁻¹": [3130, 1158, 904], "film's_change": {"furthest_move": "O by 0.68 Å", "move_over_0.5_Å": "1 O", "bonds_made": "1 Sn–O"}, "atoms_within_3.5_Å_xyz": "H 0.00 0.00 0.00; O 0.37 -0.30 -0.87; O -1.04 0.77 1.06; Sn -1.08 -0.51 -2.33; O 2.52 0.73 0.17; Sn 1.57 1.32 -1.69; O 0.42 -2.62 0.55; O -0.12 2.25 -1.54; O -2.46 -1.19 -0.92; Sn -2.83 -0.04 0.81; Sn -0.82 2.57 1.89; Sn 1.33 -2.76 -1.26; O 0.52 0.28 -3.31; O -2.14 -1.81 1.88; O -0.22 -2.37 -2.41", "formation_energy_eV": {"r²SCAN": -1.9, "HSE06": -1.78, "DD-PBE0": -1.45, "HISS": -1.47, "HSE06, relaxed": -1.79}, "notes": ["Converging it again in HSE06 moved an atom by 0.6 Å, to the same structure as another site, so the two count once in relaxed HSE06."]}, {"site": "O 57 (Sn2)", "its_metals_in_the_perfect_film_(and_how_many_O_each_has)": "Sn at 1.94 Å (6 O), Sn at 2.00 Å (5 O)", "hydrogen_is": "a hydroxyl", "hydrogen": [{"nearest_O_Å": 0.971, "next_O_Å": 2.16, "between_those_O_Å": 2.89, "nearest_O's_metals": "Sn at 2.04 Å (6 O), Sn at 2.11 Å (5 O)", "Bader_charge_e": 0.63}], "H's_wavenumbers_cm⁻¹": [3655, 1049, 557], "film's_change": {"furthest_move": "Sn by 1.99 Å", "move_over_0.5_Å": "1 Sn and 5 O", "bonds_broken": "2 Sn–O", "bonds_made": "3 Sn–O"}, "atoms_within_3.5_Å_xyz": "H 0.00 0.00 0.00; O 0.50 0.42 0.72; O -1.74 -1.29 0.04; O 0.98 -1.98 -0.23; Sn 1.98 -0.83 1.35; O -2.01 1.63 0.51; Sn -0.51 2.00 1.70; O 1.39 -0.10 -2.32; Sn -0.62 -2.75 0.81; O 0.67 -2.10 2.27; Sn -3.12 0.02 0.63; O -0.79 -1.54 -2.76; Sn 1.16 -2.20 -2.17; O 1.22 2.88 1.23", "formation_energy_eV": {"r²SCAN": -1.76, "HSE06": -1.58, "DD-PBE0": -1.24, "HISS": -1.24, "HSE06, relaxed": -1.57}}], "lowest_H⁻_at_charge_−1,_from_163_starts": [{"hydrogen_is": "H on metal", "hydrogen": [{"nearest_O_Å": 2.815, "its_metals": "Sn at 1.72 Å (6 O)", "Bader_charge_e": -0.33}], "H's_wavenumbers_cm⁻¹": [1873, 666, 592], "film's_change": {"furthest_move": "O by 1.43 Å", "move_over_0.5_Å": "3 O and 1 Sn", "bonds_broken": "1 Sn–O", "bonds_made": "2 Sn–O"}, "atoms_within_3.5_Å_xyz": "H 0.00 0.00 0.00; Sn -0.39 0.24 -1.65; O 1.61 0.37 -2.28; O -2.11 -1.00 -1.67; O 0.21 -2.08 -2.00; O -2.05 1.53 -1.50; O 0.38 2.40 -1.82; O -2.95 -0.02 0.86; O 1.55 -0.45 2.67; O 3.00 -1.39 0.04; O -0.93 1.30 2.93; Sn -1.49 -2.82 -1.29; Sn 1.27 1.50 2.87", "formation_energy_eV": {"r²SCAN": 0.86, "HSE06": 0.93, "DD-PBE0": 0.59, "HISS": 0.7, "HSE06, relaxed": 0.87}}, {"hydrogen_is": "H on metal", "hydrogen": [{"nearest_O_Å": 2.393, "its_metals": "Sn at 1.72 Å (5 O)", "Bader_charge_e": -0.34}], "H's_wavenumbers_cm⁻¹": [1897, 723, 563], "film's_change": {"furthest_move": "O by 0.74 Å", "move_over_0.5_Å": "2 O", "bonds_made": "2 Sn–O"}, "atoms_within_3.5_Å_xyz": "H 0.00 0.00 0.00; Sn -1.68 0.33 -0.20; O 2.33 -0.30 0.44; O -2.00 -0.72 1.59; O -1.41 1.00 -2.10; O -1.85 -1.55 -1.45; O 1.42 -0.55 -2.38; O -2.13 2.09 0.58; O 1.78 2.06 -1.43; Sn -0.16 -1.79 -2.55; O 1.24 -2.70 -1.09; O 0.74 0.81 2.97; Sn 2.25 -0.48 2.44; O 0.59 -1.67 2.87; O 0.67 3.21 0.87; Sn 2.91 -1.46 -1.12", "formation_energy_eV": {"r²SCAN": 1.3, "HSE06": 1.27, "DD-PBE0": 0.92, "HISS": 0.93, "HSE06, relaxed": 1.23}}], "level_(+1/−1)_with_H⁻_alone_at_−1,_from_the_conduction_edge_eV": {"r²SCAN": 1.38, "HSE06": 1.37, "DD-PBE0": 1.04, "HISS": 1.12, "HSE06, relaxed": 1.33}, "methods_agree_on_its_sign": true, "lowest_hydroxyls_beside_two_trapped_electrons_at_charge_−1,_from_294_starts": [{"hydrogen_is": "a hydroxyl", "hydrogen": [{"nearest_O_Å": 0.989, "next_O_Å": 1.89, "between_those_O_Å": 2.85, "nearest_O's_metals": "Sn at 2.16 Å (6 O), Sn at 2.24 Å (5 O)", "Bader_charge_e": 0.61}], "trapped_electrons": {"of_the_highest_filled_level": "Sn with 5 O has 18% (and gains 0.67 e), Sn with 5 O has 13% (and gains 0.46 e)", "closest_of_those_metals": "Sn–Sn at 3.01 Å, against 3.46 in the perfect film"}, "H's_wavenumbers_cm⁻¹": [3296, 1274, 693], "film's_change": {"furthest_move": "O by 1.97 Å", "move_over_0.5_Å": "5 O and 2 Sn", "bonds_broken": "4 Sn–O", "bonds_made": "4 Sn–O"}, "atoms_within_3.5_Å_xyz": "H 0.00 0.00 0.00; O 0.92 0.15 -0.32; O -1.88 -0.16 0.08; O -0.11 1.05 2.05; Sn 0.59 -0.17 -2.43; Sn 1.84 1.08 1.51; O -0.90 1.24 -2.29; O -1.10 -1.29 -2.30; Sn -2.16 0.95 1.67; Sn -2.62 0.03 -1.78; O 2.65 -0.67 1.94", "formation_energy_eV": {"r²SCAN": -0.12, "HSE06": -0.01, "DD-PBE0": -0.31, "HISS": 0.09, "HSE06, relaxed": -0.05}, "notes": ["The film doesn't go back once this form is undone, but in r²SCAN stays 1.35 eV over where it began, which could hide a gain of its own."]}], "that_level_with_the_lower_of_H⁻_and_a_hydroxyl_beside_two_trapped_electrons_eV": {"r²SCAN": 0.9, "HSE06": 0.91, "DD-PBE0": 0.59, "HISS": 0.81, "HSE06, relaxed": 0.87}, "methods_agree_on_that_one's_sign": true, "notes": ["The defect was undone at 59 minima of charge +1, and the film gained under 0.05 eV at each."], "run_times": ["rough r²SCAN relaxations of a search, in our DFT code, 159 runs (156 to 157 atoms): 52 to 3,400 s each on 4 vCPUs (AMD EPYC, AMD EPYC 9755, Intel Xeon).", "r²SCAN single points at the search's sites, with the search for lower states, in our DFT code, 5 runs (157 atoms): 24 to 92 s each on one H100.", "r²SCAN relaxation and single point, in our DFT code, 10 runs (156 to 157 atoms): 179 to 345 s each on 8 vCPUs (AMD EPYC, AMD EPYC 9755, Intel Xeon).", "single points in HSE06, DD-PBE0, HISS, with the search for lower states, in our DFT code, 25 runs (156 to 157 atoms): 34 to 93 s each on one H100.", "HSE06 relaxation and single point, in our DFT code, 9 runs (156 to 157 atoms): 19 to 34 s each on one H100.", "single points in r²SCAN, HSE06, DD-PBE0, HISS, with the search for lower states, in our DFT code (156 atoms): 111 s on one H100.", "single points in HSE06, with the search for lower states, in our DFT code (156 atoms): 38 s on one H100.", "the whole cell's rough r²SCAN force constants, by finite differences, in our DFT code, 21 runs (157 atoms): 99 to 172 s each on one H100.", "r²SCAN saddle search and single point, in our DFT code, 16 runs (157 atoms): 166 to 370 s each on 8 vCPUs (AMD EPYC, AMD EPYC 9755, Intel Xeon).", "HSE06 saddle search and single point, in our DFT code, 16 runs (157 atoms): 28 to 56 s each on one H100.", "the molecule H₂ in each method, in our DFT code (2 atoms): 61 s on one H200.", "r²SCAN force constants by finite differences, in our DFT code, 8 runs (157 atoms): 248 to 580 s each on 8 vCPUs (AMD EPYC, AMD EPYC 9755, Intel Xeon)."]}